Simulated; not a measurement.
{"formula": "Pt2AgB", "space_group": "Cmcm", "property": "optical response and colour of a metal", "method": {"name": "r²SCAN", "program": "dft", "known_error": "In our tests on 21 metals, its reflectance near 633 nm missed the measured one by 4 percentage points in the median, but by 19 to 28 in copper, TiN and AuAl₂, and in an earlier test by 38 in VN."}, "notes": ["The spectrum is that of independent particles, without local fields or spin–orbit coupling. The free electrons' damping isn't calculated, but taken as 0.1 eV. The transitions between bands are smeared by 0.1 eV, and their lifetimes, which would smooth peaks and dips, are left out.", "A reflectance is a flat surface's at normal incidence, and the colour is that of its mirror reflection in daylight. They and ε are means over polarisations. The film is free-standing and has that mean ε, and the sunlight is AM1.5G. The sphere is far smaller than the wavelength, and a value for a range is a mean over photon energy.", "r²SCAN puts the filled d bands of Ag too high, so any transitions from them begin too low, in a true metal by some tenths of an eV.", "The lowest plasmon is taken as the first energy at which ε₁ rises through zero with an ε₂ under 2, or under 5 if that zero is sharp. The strongest peak of energy loss can lie far higher. Over 8 eV ε₁ often grazes zero, so the plasmon can be many eV wide, and another zero could have counted. Its energy hasn't been tested against measurement."], "values": {"unscreened_plasma_energy_of_free_electrons_eV": 5.54, "least_unscreened_plasma_energy_over_polarisations_eV": 3.89, "polarisation_of_plasmon_and_onset": "along a", "lowest_plasmon_eV": 20.2, "interband_onset_eV": null, "reflectance_percent": {"450 nm": 55, "550 nm": 55, "633 nm": 58, "650 nm": 58}, "permittivity_at_633_nm": {"ε1": -1.4, "ε2": 23}, "interband_ε2": {"0.5 eV": 26, "0.75 eV": 28, "1 eV": 24, "1.25 eV": 31, "1.5 eV": 25, "2 eV": 22, "3 eV": 13, "5 eV": 5.5}, "plasmonic_quality_−ε1/ε2_at_633_nm": 0.06, "colour_CIELAB": {"L*": 79, "a*": 2, "b*": 1, "C*": 2}, "sunlight_absorbed_by_an_opaque_piece_percent": 39, "daylight_through_a_10_nm_film_percent": 22, "width_of_hyperbolic_range_eV": 0.01, "absorption_of_a_small_sphere_in_water_um2_per_um3": {"400 to 700 nm": 16, "700 to 1350 nm": 4.6}, "mean_interband_ε2_from_800_to_2500_nm": 27}, "structure": {"cell": {"a": 2.881, "b": 13.761, "c": 5.592}, "sites": [["Pt", "8f", 0, 0.1574, 0.0015], ["Ag", "4c", 0, 0.5037, 0.25], ["B", "4c", 0, 0.2824, 0.25]], "relaxed_in": "r²SCAN", "starting_structure": "a calculated one from the Alexandria database"}, "ground_state": {"method": "r²SCAN", "program": "dft", "energy_above_hull_meV_per_atom": 0, "magnetic_order": "none"}, "notes_on_the_results": {"notes": ["The free electrons' plasma energy is 5.54 eV (6.4 along a, 6.0 along b and 3.9 along c). The plasmon is given for light polarised along a, where the crystal conducts best. That polarisation's ε₁ first rises through zero at 4.76 eV, but with an ε₂ of 4.2 that is too damped to count as a plasmon. With such a loss a zero counts only if its width is under a fifth of its energy, and this one's width is 2.61 eV. The lowest zero that is sharp, or has little loss, is the plasmon at 20.20 eV.", "Up to 8 eV, the mean ε₂ of the transitions between bands has local peaks of 32 at 0.6 eV and 31 at 1.2 eV. For light polarised along a, the ε₂ of the transitions between bands is already over 1 at 0.3 eV, the lowest energy that is looked at, so no onset is given. A clear window, in which it stays under 1 just above the plasmon, is looked for only where the plasmon lies under 5 eV.", "At 633 nm, by axis, ε is −5.5 + 16i along a, −3.2 + 14i along b and 4.4 + 38i along c. Depending on the polarisation, it reflects 58% along a, 53% along b and 62% along c, a contrast of 9 points.", "The absorption of a small sphere of it in water has no strong, clear peak between 0.5 and 5 eV, but rises to 68 μm² per μm³ by 5 eV. The sphere's plasmon needs ε₁ near −3.5 and a small ε₂.", "From 0.68 eV to 2.04 eV, ε₁ is negative for one polarisation and positive for another, and that is the widest of several such stretches. But to count as hyperbolic it has to be larger in size than ε₂ in both, and no such range is 0.05 eV wide. Within that stretch it comes nearest at 0.94 eV, where ε is −27 + 25i along a, −22 + 36i along b and 20 + 19i along c."]}, "run_times": {"this_property": ["r²SCAN single point with independent-particle optics (8 atoms, 600 k-points, 300-point k-mesh for the optics, 115 bands, k·p interpolation between the k-points): 87 s on 4 vCPUs (AMD EPYC)."]}}